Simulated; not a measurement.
{"formula": "YScS3", "space_group": "Pnma", "property": "relaxed structure and formation energy", "method": {"name": "r²SCAN", "program": "dft", "known_error": "On compounds other than oxides and halides in our tests, it missed measured formation enthalpies by 0.06 eV per atom and volumes by 1.6% on average. Its competing phases and elements may have used any of our builds. Put on one zero, their energies agreed within 0.13 meV per atom in nine of ten, but about one magnetic run in fifty ended in another state."}, "notes": ["A learned potential took the relaxation's first steps, and DFT finished it. No distortion of lower symmetry was looked for, except any that an order of spins or orbitals brings, so the crystal may be unstable against one.", "The hull is built from a list of measured and predicted phases of these elements, in the same method. Most of those were relaxed by a learned potential and then loosely by DFT, which in a few left the potential's cell as it was.", "In our tests the cohesive energies of 22 transition metals missed by 0.4 eV per atom on average, and a compound carries its elements' errors in proportion.", "A label such as S1 counts that element's sites, in the structure's order.", "The formation energy is relative to hcp Y (ferromagnetic in r²SCAN, unlike the real metal; the moments lower that metal by about 40 meV per Y atom), hcp Sc (ferromagnetic in r²SCAN, unlike the real metal; the moments lower that metal by about 40 meV per Sc atom) and orthorhombic S₈.", "The relaxed crystal is itself among the listed phases, one from the Materials Project.", "The gap in r²SCAN is typically 20 to 30% too narrow, by our tests."], "values": {"formation_energy_eV_per_atom": -2.298, "energy_above_hull_meV_per_atom": 11, "cohesive_energy_eV_per_atom": 5.7, "band_gap_eV": 2.14, "gap_is_direct": false, "least_direct_gap_eV": 2.25, "density_g_per_cm3": 3.59, "volume_Å3_per_atom": 21.3, "magnetic_order": "none", "dimensions_of_bonding": 3, "is_polar": false, "nearest_neighbours_Å": {"Sc–S": 2.53, "Y–S": 2.73}, "neighbours": {"Y": "8 S (6 at 2.73 to 2.91 and 2 at 3.41 Å) [1 more S at 3.99 Å]", "Sc": "6 S (2 at 2.53 and 4 at 2.57 Å) [ScS₆ octahedron]", "S1": "2 Sc at 2.57 Å and 2 Y at 2.73 and 2.74 Å", "S2": "2 Sc at 2.53 and 2.57 Å and 3 Y (1 at 2.77, 1 at 2.91 and 1 at 3.41 Å)"}, "shortest_distances_of_other_pairs_Å": {"Y–Sc": 3.69}, "lowest_mixture_of_other_formulas": [{"formula": "YSc3S6", "space_group": "C2/m", "share_of_atoms": 0.667, "formation_energy_eV_per_atom": -2.26, "structure_is_from": "our own calculations"}, {"formula": "Y2S3", "space_group": "Ia-3", "share_of_atoms": 0.333, "formation_energy_eV_per_atom": -2.408, "structure_is_by_analogy": true}], "energy_above_that_mixture_meV_per_atom": 11}, "measured": ["Measured on YScS3 (orthorhombic, Pna21): density 3.63 g/cm³ (single crystal, X-ray density)."], "structure": {"cell": {"a": 7.006, "b": 9.522, "c": 6.385}, "sites": [["Y", "4c", 0.0998, 0.25, 0.4601], ["Sc", "4a", 0, 0, 0], ["S", "4c", 0.4518, 0.25, 0.6435], ["S", "8d", 0.1849, 0.5708, 0.6768]], "relaxed_in": "r²SCAN", "before_relaxation": {"source": "a calculated one from the Materials Project", "space_group": "Pnma", "cell": {"a": 7.009, "b": 9.529, "c": 6.387}, "sites": [["Y", "4c", 0.1004, 0.25, 0.4595], ["Sc", "4a", 0, 0, 0], ["S", "4c", 0.4516, 0.25, 0.6443], ["S", "8d", 0.1842, 0.5709, 0.676]]}}, "notes_on_the_results": {"notes": ["Through its 8 S, Y shares faces with 2 Sc, edges with 4 Y and 4 Sc, and corners with 6 Y and 2 Sc. Through its 6 S, Sc shares faces with 2 Y, edges with 4 Y, and corners with 2 Y and 6 Sc (Sc–S–Sc 135 to 137°).", "The Y₂S₃ in the mixture lies 9 meV per atom below a measured form, which is in space group P2_1/m (COD 4030479).", "Another structure of this formula, one from our own calculations in space group Cmcm, lies 2 meV per atom below the crystal, which counts as a tie, and its volume is about 3% smaller.", "No moments survive from a start with parallel spins.", "The band gap is indirect, from Γ to the zone-boundary point k = (0.5, 0, 0.5). The least direct gap lies at Γ. Here k is in the reciprocal axes of the conventional cell."]}, "run_times": {"relaxation_and_ground_state": ["r²SCAN single point (20 atoms, 24 k-points, spin-polarised): 20 s on 16 vCPUs (Intel Xeon).", "r²SCAN single point (20 atoms, 96 k-points): 85 s on 4 vCPUs (Intel Xeon).", "r²SCAN relaxation (20 atoms, 24 k-points, 4 steps): 41 s on 4 vCPUs (Intel Xeon).", "r²SCAN single point with band energies, 2 runs (20 atoms, 24 k-points): 7 s (bands at 15 k-points) and 15 s (bands at 57 k-points) on 16 vCPUs (Intel Xeon).", "Together these used 20 vCPU-minutes."]}}